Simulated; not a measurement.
{"formula": "Ca2Pd4Sn3Bi", "space_group": "P-4m2", "property": "optical response and colour of a metal", "method": {"name": "r²SCAN", "program": "dft", "known_error": "In our tests on 21 metals, its reflectance near 633 nm missed the measured one by 4 percentage points in the median, but by 19 to 28 in copper, TiN and AuAl₂, and in an earlier test by 38 in VN."}, "notes": ["The spectrum is that of independent particles, without local fields or spin–orbit coupling. The free electrons' damping isn't calculated, but taken as 0.1 eV. The transitions between bands are smeared by 0.1 eV, and their lifetimes, which would smooth peaks and dips, are left out.", "A reflectance is a flat surface's at normal incidence, and the colour is that of its mirror reflection in daylight. They and ε are means over polarisations. The film is free-standing and has that mean ε, and the sunlight is AM1.5G. The sphere is far smaller than the wavelength, and a value for a range is a mean over photon energy. The dip is the lowest clear local minimum from 390 to 750 nm, and its place is only rough.", "The lowest plasmon is taken as the first energy at which ε₁ rises through zero with an ε₂ under 2, or under 5 if that zero is sharp. The strongest peak of energy loss can lie far higher. Over 8 eV ε₁ often grazes zero, so the plasmon can be many eV wide, and another zero could have counted. Its energy hasn't been tested against measurement."], "structure": {"cell": {"a": 4.609, "c": 10.861}, "sites": [["Ca", "2g", 0, 0.5, 0.2365], ["Pd", "1a", 0, 0, 0], ["Pd", "1b", 0.5, 0.5, 0], ["Pd", "2g", 0, 0.5, 0.6413], ["Sn", "1c", 0.5, 0.5, 0.5], ["Sn", "2g", 0, 0.5, 0.8797], ["Bi", "1d", 0, 0, 0.5]], "relaxed_in": "r²SCAN", "starting_structure": "a calculated one from the Alexandria database"}, "values": {"unscreened_plasma_energy_of_free_electrons_eV": 4.76, "least_unscreened_plasma_energy_over_polarisations_eV": 2.88, "polarisation_of_plasmon_and_onset": "across c", "lowest_plasmon_eV": 11.61, "interband_onset_eV": null, "reflectance_percent": {"450 nm": 34, "550 nm": 61, "633 nm": 70, "650 nm": 71}, "permittivity_at_633_nm": {"ε1": -9.8, "ε2": 8.9}, "dip_in_reflectance": {"wavelength_nm": 420, "reflectance_percent": 30}, "interband_ε2": {"0.5 eV": 79, "0.75 eV": 55, "1 eV": 40, "1.25 eV": 23, "1.5 eV": 14, "2 eV": 8.2, "3 eV": 6.0, "5 eV": 6.9}, "plasmonic_quality_−ε1/ε2_at_633_nm": 1.1, "colour_CIELAB": {"L*": 82, "a*": 1, "b*": 26, "C*": 26}, "sunlight_absorbed_by_an_opaque_piece_percent": 33, "daylight_through_a_10_nm_film_percent": 49, "width_of_hyperbolic_range_eV": 0.0, "absorption_of_a_small_sphere_in_water_um2_per_um3": {"400 to 700 nm": 33, "700 to 1350 nm": 3.9}, "mean_interband_ε2_from_800_to_2500_nm": 40}, "ground_state": {"method": "r²SCAN", "program": "dft", "energy_above_hull_meV_per_atom": 66, "magnetic_order": "none"}, "notes_on_the_results": {"notes": ["The free electrons' plasma energy is 4.76 eV (5.5 across c and 2.9 along c). The plasmon is given for light polarised across c, where the crystal conducts best. That polarisation's ε₁ first rises through zero at 2.80 eV, but with an ε₂ of 5.5 that is too damped to count as a plasmon. The lowest zero that is sharp, or has little loss, is the plasmon at 11.61 eV.", "Up to 8 eV, the mean ε₂ of the transitions between bands has a local peak of 8.2 at 4.4 eV. For light polarised across c, the ε₂ of the transitions between bands is already over 1 at 0.3 eV, the lowest energy that is looked at, so no onset is given. A clear window, in which it stays under 1 just above the plasmon, is looked for only where the plasmon lies under 5 eV.", "At 633 nm, depending on the polarisation, it reflects 71% across c and 67% along c, a contrast of 4 points.", "Between 0.5 and 5 eV, a small sphere of it in water absorbs with its most prominent peak at 2.60 eV, where its cross-section for each volume is 49 μm² per μm³ and ε is −2.9 + 5.4i for the polarisation that absorbs most. By 5 eV that cross-section has risen further, to 69. The sphere's plasmon needs ε₁ near −3.5 and a small ε₂.", "From 3.41 eV to 4.10 eV, ε₁ is negative for one polarisation and positive for another, and that is the widest of several such stretches. But to count as hyperbolic it has to be larger in size than ε₂ in both, and no such range is 0.05 eV wide. Within that stretch it comes nearest at 3.60 eV, where ε is 0.88 + 7.4i across c and −0.88 + 8.1i along c."]}, "run_times": {"this_property": ["r²SCAN single point with independent-particle optics (10 atoms, 256 k-points, 128-point k-mesh for the optics, 173 bands, k·p interpolation between the k-points): 2.6 min on 4 vCPUs (AMD EPYC)."]}}